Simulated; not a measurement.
{"formula": "BaPd(PO4)2", "space_group": "C2/m", "property": "point defect", "of": {"defect": "interstitial H"}, "method": {"name": "DD-RSH-CAM supercell at one k-point, with the atoms held where r²SCAN left them after a search in PBEsol, and corrected for its size", "program": "VASP 6.6.1, with our DFT code for the band gap and the permittivities, and pydefect 0.10.1 for the correction"}, "notes": ["Charges from +1 to −1 were calculated, in a supercell of 96 atoms whose images lie 10.6 Å apart. There, at one mean-value k-point, away from Γ, VASP relaxed twelve defect structures with PBEsol, and then, with r²SCAN, the best at each charge that the defect held. A relaxation stops, often at its first step in the second functional, once it is predicted to gain under 4 meV more in the first or 8 meV in the second, and that gain is counted. One that runs out of steps may have up to 50 meV left. The size correction (after Kumagai and Oba) uses a static permittivity of 7.2 to 12.8 by axis.", "VASP then ran DD-RSH-CAM on three of the defect's structures and on the perfect cell, with the atoms held. Those are the states that were stable in r²SCAN or might become so, and the hybrid hasn't tested any other charge. The valence-band top is the perfect cell's highest level, moved by r²SCAN's step from its k-point to the true top, and the gap of 4.4 eV is DD-RSH-CAM's by our DFT code. DD-RSH-CAM's share of exact exchange falls from 100% at short range to 24% at long range, which is the inverse of the crystal's electronic permittivity, and is half way between at 0.4 Å. Where a band edge is made of d levels whose shell isn't full, DD-RSH-CAM's gap can be far too wide: by 1 to 3 eV in the monoxides from MnO to NiO (Liu et al., 2020, J. Phys.: Condens. Matter 32, 015502). In our tests it is 0.7 eV too wide in TiO₂, whose shell is empty, and in LiCoO₂, whose cobalt has no moment, it is 6.5 eV where HSE06 gives 4.2.", "Only its likeliest places were calculated, so a lower one may have been missed. Only the nearest neighbours are listed, so longer bonds may be left out.", "The remaining notes are on the crystal's structure and ground state.", "In our tests on compounds of Rh, Ir, Pd, Pt or Au with oxygen or a halogen, the gap in r²SCAN was typically 30 to 50% narrower than HSE06's, which may itself be too wide."], "caution": "Some of these results are doubtful; see the notes after them.", "structure": {"cell": {"a": 7.972, "b": 5.216, "c": 7.779, "beta": 95.59}, "sites": [["Ba", "2a", 0, 0, 0], ["Pd", "2c", 0, 0, 0.5], ["P", "4i", 0.3747, 0, 0.6963], ["O", "4i", 0.2471, 0, 0.5371], ["O", "4i", 0.3152, 0, 0.8753], ["O", "8j", 0.0098, 0.2577, 0.3118]], "relaxed_in": "r²SCAN", "starting_structure": "a calculated one from the Open Quantum Materials Database"}, "values": {"host_band_gap_eV": 4.36, "stable_charges": [1, 0], "further_charges_may_be_stable": true, "transition_levels": [{"charges": "+1/0", "above_valence_band_eV": 2.49, "below_conduction_band_eV": 1.87}]}, "ground_state": {"method": "r²SCAN", "program": "our DFT code", "energy_above_hull_meV_per_atom": 2, "magnetic_order": "none"}, "notes_on_the_results": {"notes": ["As the Fermi level rises through the gap, the defect's charge goes from +1 to 0. (+1/0) lies 2.49 eV above the valence-band top and 1.87 eV below the conduction-band bottom. No negative state was found to be stable in the gap (but no starting structure put a second electron into the first one's distortion).", "Counting from the valence-band top, the study from r²SCAN's energies, in HSE06's gap of 2.6 eV, has (+1/0) at 1.51 eV. That puts (+1/0) 1.09 eV below HSE06's conduction-band bottom. That study's energy at a charge of 0 isn't plain r²SCAN's, whose self-interaction tends to spread a carrier. The trapped electron's energy is taken from its orbital, as calculated in the same structure without that carrier.", "At a charge of +1, it has 2 O at 1.19 Å. At a charge of 0, with one unpaired electron and 68% of the atoms' spin on one Pd, it has 2 O at 1.17 to 1.21 Å.", "At a charge of 0, DD-RSH-CAM leaves a force of 1.2 eV/Å, net of any in the perfect cell, on an atom, so that state might gain up to some tenths of an eV by relaxing. With self-interaction taken out, the study in r²SCAN traps an electron 1.09 eV from the conduction-band bottom, at a charge of 0. Methods can differ by half an eV or more on such a carrier, even on one structure."], "on_the_method": {"known_error": "This sort of defect wasn't checked systematically, but donors' levels deeper than 0.1 eV were 0.4 eV from measured ones on average, and anion vacancies' 0.2 eV."}}, "run_times": {"this_property": ["Our DFT code, r²SCAN DFPT permittivity and Born charges with their ground state (12 atoms, 96 k-points, further k-points of its own for the field's response): 15 s on 16 vCPUs (AMD EPYC).", "Our DFT code, RPA@r²SCAN dielectric matrix at one q-point with its ground state (12 atoms, 3 k-points, 671 empty bands, 150 eV screening cutoff): 9 s on 16 vCPUs (Intel Xeon).", "Our DFT code, DD-RSH-CAM single point (12 atoms, 108 k-points): 1.8 min on 16 vCPUs (Intel Xeon).", "Our DFT code, DD-RSH-CAM's screened stand-in single point with band energies (12 atoms, 108 k-points, bands at 9 k-points): 2.8 min on 16 vCPUs (Intel Xeon).", "Our DFT code, r²SCAN single point (12 atoms, 64 k-points): 9 s on 4 vCPUs (Intel Xeon).", "Our DFT code, HSE06 single point with band energies (12 atoms, 108 k-points, bands at 9 k-points): 4.3 min on 16 vCPUs (Intel Xeon).", "Our DFT code, r²SCAN single point with band energies (12 atoms, 108 k-points, bands at 4 k-points): 15 s on 4 vCPUs (Intel Xeon).", "Our DFT code, r²SCAN DFPT Γ-point phonons, permittivity and Born charges with their ground state (12 atoms, 96 k-points, further k-points of its own for the field's response): 31 s on 16 vCPUs (Intel Xeon).", "pydefect, finite-size charge corrections, 20 runs: 2 to 4 s each on 4 vCPUs, summing to 54 s.", "Its runs, timed or not, include those on the perfect crystal, and the semilocal search for the defect's structures."]}}